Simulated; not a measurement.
{"formula": "Cu3CoO6", "space_group": "Cmmm", "property": "magnetic ground state among collinear orders", "method": {"name": "r²SCAN+U (U = 2.3 eV on Co)", "program": "dft", "known_error": "On oxides and halides with a U in our tests, it told rightly whether a magnet has a net moment or is an antiferromagnet in 158 of 184, missed measured ordered moments by 0.3 μB on average, and gave an order to 10 of 11 that really have none. Its competing phases and elements may have used any of our builds. Put on one zero, their energies agreed within 0.13 meV per atom in nine of ten, but about one magnetic run in fifty ended in another state."}, "notes": ["The moments are spins alone, and a site's is that within a sphere whose radius is about 0.4 of its atom's shortest bond.", "A label such as Cu1 counts that element's sites, in the structure's order.", "The polarisation is averaged over about 0.1 eV.", "Moments that are too large can reverse the polarisation's sign, as they do in iron."], "caution": "Some of these results are doubtful; see the notes after them.", "values": {"magnetic_order": "ferrimagnetic", "kind_of_order_is_decided_in_this_method": true, "net_moment_μB_per_formula_unit": 1.21, "magnetisation_T": 0.14, "site_moments_μB": {"Cu1": 0.04, "Cu2": 0.84, "Co": -2.12, "O1": 0.4, "O2": 0.22}, "spin_polarisation_at_fermi_level_percent": 25, "list_of_orders": [{"order": "the ground state's order (spins opposed in none of the Cu2–Cu2 pairs at 2.94 Å, all of the Co–Cu2 pairs at 3.29 Å and none of the Cu2–Cu2 pairs at 4.75 Å)", "energy_meV_per_magnetic_atom": -75}, {"order": "spins opposed in all of the Cu2–Cu2 pairs at 2.94 Å, half of the Co–Cu2 pairs at 3.29 Å and all of the Cu2–Cu2 pairs at 4.75 Å", "energy_meV_per_magnetic_atom": -54}, {"order": "spins opposed in all of the Cu2–Cu2 pairs at 2.94 Å, half of the Co–Cu2 pairs at 3.29 Å and none of the Cu2–Cu2 pairs at 4.75 Å", "energy_meV_per_magnetic_atom": -36}, {"order": "parallel spins", "energy_meV_per_magnetic_atom": 0}]}, "structure": {"cell": {"a": 6.942, "b": 9.499, "c": 2.959}, "sites": [["Cu", "2a", 0, 0, 0], ["Cu", "4f", 0.25, 0.25, 0.5], ["Co", "2b", 0.5, 0, 0], ["O", "4j", 0, 0.365, 0.5], ["O", "8p", 0.1909, 0.1279, 0]], "relaxed_in": "r²SCAN+U (U = 2.3 eV on Co)", "starting_structure": "a calculated one from the Alexandria database"}, "ground_state": {"method": "r²SCAN+U", "program": "dft", "energy_above_hull_meV_per_atom": 87}, "notes_on_the_results": {"notes": ["By their coarse meshes of k-points, the list's energies can be several meV off.", "One compound that might be among its lowest competing phases, Cu₅Co₁₉O₃₂ (structure by analogy, space group R3m, with 56 atoms in its primitive cell), went uncalculated, so the energy above the hull may be too low.", "Spins are parallel out to 2.96 Å, and opposed in all of the Co–Cu2 pairs at 3.29 Å and in none of the Cu2–Cu2 pairs at 3.47 Å.", "This is the lowest state found from 12 collinear starts. The list's distances and energies, per magnetic atom, are from rougher runs with fewer k-points, on the structure relaxed from parallel spins. With the two compared states relaxed and with the full k-points, this state lies 80 meV per magnetic atom below parallel spins. The list leaves out further states, from −34 up. The atoms that count as magnetic here are 2/3 of the Cu and all of the Co.", "The electrons with a U may settle in several states, and this is the lowest that a search found in this cell. A run that starts from free atoms' orbitals, with high parallel spins, ends instead in another metallic state. That lies 11 meV per atom above the lowest state that a search of the orbitals finds, with both on a starting guess that a learned potential had relaxed and DFT hadn't.", "The crystal comes out as a metal with its U, which suits insulators: a U favours moments, and an order of charges or orbitals that would open a gap can be missed."]}}